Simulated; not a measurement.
{"film": "NiSi", "face": "NiSi(111)", "precursor": "Ni(EtCp)2", "co_reactants": ["SiH4"], "abbreviations": {"EtCpH": "1-ethylcyclopentadiene, C7H10", "EtCp": "ethylcyclopentadienyl, C7H9"}, "about": "A calculated cycle of thermal atomic layer deposition (ALD), in growth on one face of the film itself, so it says nothing of nucleation on another material. Its values are calculated, and use a measurement only where they say so. The precursor and the process may never have been tried, and volatility wasn't calculated. * marks an adsorbed species, (g) a gas and (s) a solid. Formulas show which atoms are joined, and no multiple bonds.", "caveat": "In rev-vdW-DF2's tests of this slab with Cl, CO and an adatom, a finer k-mesh than the energies' moved an energy of adsorption by up to 0.01 eV (0.8%), a wider cell (where the site was the same) by 0.009 eV (0.7%), and more held layers by 0.03 eV (2.3%), where the percentages are of those energies' mean size.", "series": ["Thermal ALD on NiSi(111) with SiH4, in which the metal's precursor changes", "Thermal ALD on NiSi(111) from Ni(EtCp)2, in which the co-reactant changes", "Thermal ALD from Ni(EtCp)2 and SiH4, in which the film or its face changes"], "conditions": "Ni(EtCp)2 at 10 Pa for 2 s, then SiH4 at 100 Pa for 10 s, each followed by 5 s in vacuum.", "method": {"slab": "The slab was cut from the crystal at rev-vdW-DF2's lattice (a = 5.156, b = 3.364, c = 5.600 Å), and is 8.2 Å thick, with its lowest 57% of atoms held and Ni and Si outermost. In rev-vdW-DF2 it had the lowest surface energy, by only 1 to 3%, of 39 endings of 9 low-index faces that aren't polar, each in its smallest cell, at chemical potentials midway between those of the film's equilibria with its two neighbouring solids.", "dft": "Plane-wave PAW DFT in our DFT code. Each adsorbed fragment and each step was calculated alone on a slab about 11 to 14 Å wide. Learned potentials proposed poses and paths, and rev-vdW-DF2 gave the structures and the adsorbates' harmonic vibrations. r²SCAN+rVV10, optB88-vdW and RPBE are single points on those. optB88-vdW is close kin to rev-vdW-DF2, so their agreement shows little. RPBE has no dispersion, and can leave a molecule unbound on those structures, which acts as a false barrier to its landing, so its kinetics means little for bulky precursors.", "network": "The steps were listed by rule: the loss of each ligand, the scissions of small fragments, chosen transfers of H and of ligands, and the ways to volatile products. A step outside that list may be faster. A metal complex or silane that any of our cycles doses is taken only in the pose in which it lands, even where a step makes it on the face. Some have a form that is lower by 0.2 to about 2 eV, so such a step can be far too slow. A larger ligand breaks down only by the one or two routes that a rough search with the learned potential PET-MAD found easiest, and takes H in one order. That choice matters: for one Ru precursor, adding other cycles' carbon fragments cut the growth 7 to 600 times, and the precursor's own deposition thousands of times.", "rates": "Harmonic transition-state theory, on the adsorbates' own modes less a saddle's lowest, with those under 50 cm⁻¹ raised to that, and ideal gases with their full entropy. There's no tunnelling, and equivalent paths count once. Diffusion and a molecule's landing in its adsorbed state are assumed to have no barrier. An atom joins or leaves a solid, with no barrier, as a bare adatom. On a flat face a lone one usually lies well above the solid, so the last ligand may leave more easily at a real step or island. A metal atom can also do so with one of the face's O, as at a kink, and in a further run with one halogen. Either can give etching, which may or may not be real. Where DFT's layers of a compound film's own elements, or of Al or Zn, gather into islands, atoms also pass straight between those and the solids, which can speed etching as well as growth, though a step's values are a lone adatom's. Other atoms first have to leave theirs.", "simulation": "Our own mean-field rate equations, with 15 sites a nm² and nothing fitted to measurements, ran from the clean face for up to 100 cycles. Residues can go on building up for thousands, so even a growth that isn't marked as still changing may later fall, or stop. By-products never return, one with a metal, Si or B but no C or H leaves no faster than its vapour pressure in that functional allows (where it isn't also a reactant, and the calculated solids and 100 Pa of O2 can make it up; RPBE's is often many powers of ten above the others', and can give false etching), and the face keeps its structure. In a cycle, residues stay on top and block the face, and a solid that their chemical potentials favour is only noted. The precursor was also run by itself, on the steps that all its cycles on this face share, and once more with its metal's carbides, nitrides, oxides and phosphides free to grow and one atomic layer of the film within reach. Any carbon of its own can also become graphite, with no barrier, in a third such run, and in no other. In those three its own O, and its N except on a nitride, are crowded as its other fragments are. No other solid has a surface of its own, so the model can miss the growth of an oxide that ends a real window. The cycles ended sooner only where they repeated exactly, or were very slow to integrate. Any others are marked as still changing if their deposit varied by over 5% plus 0.005 atoms a nm² in the last 30, unless they swing. A swing's mean can depend on the time steps. The metal and each calculated compound of the film's two elements can grow, with no barrier to nucleation or to mixing, though a bare metal atom reaches a compound only through its pure solid, and one atomic layer of the earlier film can react in each cycle, or in the whole of a reactant's run by itself. Many windows rest on that depth. Si or B that nothing takes up stays adsorbed, so its dose limits itself by assumption. Bare foreign adatoms that are under 1e-20 a site name no solid, unless the face also holds islands of them, or bare carbon chains.", "crowding": "A fragment's binding weakens as in DFT's layers of it, or of one with the same two or more atoms other than H, and steeply beyond the densest, which a small cell can make too sharp for a large ligand. Any other, and NH3, is raised by the layer's spreading pressure times its van der Waals footprint, and if it's volatile by at most its binding. Any attraction in DFT's layers is left out, unless single atoms gather into islands. A gas with a calculated vapour pressure counts as volatile above 1e-4 Pa, a sharp switch that can itself start or stop the growth. Only this cycle's own layers lend their curves, so another cycle on this face may crowd the same fragment differently. A molecule that may lie on top of the layer takes almost no room, so one that evaporates slowly can pile up past a layer. A metal complex's saddle is raised as its reactants are, and any other by the mean of its two sides. There are no hydrogen bonds between unlike species, so NH3 and H2O are hindered too much. In 5678 of our rev-vdW-DF2 calculations of a fragment or a saddle in a layer of another, made after this rule was chosen, the mean rise was 0.52 eV, and 0.80 eV by this rule, whose mean error was 0.50 eV (77% of the rises' mean size). 40% of those layers were of O, CO, Cl or F, and 75% on pure metals. A full layer can jam, since a step's products need their whole size in it, which can give a false lack of growth. Growth can be very sensitive to those sizes: making one residue 7% smaller cut one cycle's a hundredfold, and giving fragments that differ only in H their own sizes, in place of one, moved some onsets by over 200 K, in several functionals alike. The model also assumes that H crowds only H, that bare metal atoms crowd only each other, that a co-reactant's own O, N, halogen, Si, B, Al or Zn species crowd only each other (but for O beside a halide or oxide precursor), and that all the rest crowd each other. In DFT's layers those groups do crowd each other. The assumption stands in for a real layer's defects and for reactions on top of it, so the groups' amounts can add up to more than a real face holds. One further run has a single group. Where a layer was calculated in two cells, and its lone fragment binds more strongly in the wider one than in the narrower, that gain is left out, as is any smaller repulsion."}, "checks_against_measurements": ["This model missed our pass mark against published processes (70% of each outcome right, and temperatures within 50 K, better than guessing their median and 75% in order). So did an earlier version, whose cases guided its changes. It ran at its own doses, on flat faces, and is fitted to no case, but wasn't built blind to any. Growth counted, self-limited or not, at any temperature that the paper tried, unless one foreign solid stayed favoured. The figures are rev-vdW-DF2's. Its new cases are too few for a pass. Of 6 processes that grew the metal, it grew it in 3, but all of those are just old cases with one more dose. In 6 that grew an oxide or a nitride, it grew no metal, but nothing else either. For 7 precursors, its temperatures of decomposition were a mean 219 K from the published ones (42% of the absolute temperature; +162 K with its sign), or 120 K (23%; +40 K) if their carbon can become graphite, against 85 K for guessing their median. Many of the published ones are only upper bounds, and one is disputed. On the old cases, which are no test of the changes, it grew the metal in 19 of the 24 that did (RPBE in 4, and rev-vdW-DF2 in 2 if every adsorbate crowds every other), and wrongly in 3 of the 11 that didn't. It was off by 78 K (16%; +58 K) in 18 lowest reported temperatures of growth, against 47 K for guessing, and by 267 K (50%; +255 K) in 8 of decomposition, or 126 K (24%; +37 K) with graphite, against 86 K. Temperatures outside 50 to 650 °C count as those ends, and without graphite 9 of the 15 precursors didn't decompose below 650 °C. Most of the processes that grew the metal burn the ligands of Ru, Rh or Ir, and none confirms the model's growth from a chloride, or of a silicide or an aluminide.", "Against the tabulated enthalpies of 26 whole reactions of 12 precursors (halides, carbonyls and RuO₄), for each molecule of precursor, the mean absolute error was 1.57 eV (47% of the mean size) in rev-vdW-DF2, 1.59 (47%) in r²SCAN+rVV10, 1.94 (57%) in optB88-vdW and 1.76 (52%) in RPBE. Every one was too far uphill in every method, so the methods' spread doesn't show this error. VASP repeated three of them in all but RPBE, and was a further 0.05 to 0.36 eV uphill (2% to 13% of the error). In rev-vdW-DF2, 93 differences between them of over 0.3 eV (5.1 on average) were 15% off, and 95% had the right sign. So rev-vdW-DF2 missed our pass mark (0.5 eV and 15%). For 3 that burn two precursors' ligands, the mean absolute error was 5.53 eV (8.9% of the mean size) in rev-vdW-DF2, 4.46 (7.1%) in r²SCAN+rVV10, 5.67 (9.1%) in optB88-vdW and 4.88 (7.8%) in RPBE. So rev-vdW-DF2 missed our pass mark (the same).", "Against 15 barriers of small molecules on Ru, Rh, Ir and NiAl, derived from measurements (three are those of functionals that match molecular beams, one of them RPBE), the mean absolute error was 0.41 eV (46% of the mean size) in rev-vdW-DF2, 0.50 (55%) in r²SCAN+rVV10, 0.35 (39%) in optB88-vdW and 0.16 (18%) in RPBE. On average rev-vdW-DF2 put the 7 from the gas 0.56 eV (77%) too low, the 5 splittings on the surface 0.29 eV (31%) too low and the 3 recombinations 0.28 eV (22%) too high. In rev-vdW-DF2, 29 differences between them of over 0.2 eV (0.87 on average) were 58% off, and 86% had the right sign. So rev-vdW-DF2 missed our pass mark (0.2 eV and 25%, with differences under 50% off and 85% right in sign). RPBE met it. Trends between faces are barely tested. No measured case had a halogen, a precursor or a large ligand, or was on Mo or a silicide.", "Against 9 binding energies of H, O and small molecules on Ru, Rh and Ir, derived from measurements, the mean absolute error was 0.33 eV (29% of the mean size) in rev-vdW-DF2, 0.49 (43%) in r²SCAN+rVV10, 0.33 (29%) in optB88-vdW and 0.29 (25%) in RPBE. In rev-vdW-DF2, all of them were too strong. RPBE's error is mostly that of NH₃ and two alkanes, which it binds too weakly or not at all. In rev-vdW-DF2, 7 differences between them of over 0.2 eV (0.61 on average) were 25% off, and 100% had the right sign. So rev-vdW-DF2 missed our pass mark (0.2 eV and 25%, with differences under 50% off and 85% right in sign). Trends between faces are barely tested. No measured case had a halogen, a precursor or a large ligand, or was on Mo or a compound."], "this_network": {"fragments": 67, "steps": {"with a saddle": 82, "with no saddle on their lowest proposed path": 2, "with an estimated top": 3}, "layers": 11}, "how_steps_are_given": "Each functional's list is the reaction energy and the barrier (electronic, in eV), and log10 of the rate constant per second at 200, 300 and 400 °C. All are for the bare face, and count from reactants that lie apart, so crowding changes them. A rate is the constant times each reactant's coverage, and a landing's is for one site at its dose's pressure. The bonds and the prefactor are rev-vdW-DF2's, and the prefactor goes with the electronic barrier at 300 °C. The lists of fastest steps rank only scissions, chosen transfers and desorption, and not additions or most other reverse steps, which may be faster.", "cycle": {"simulation": "rev-vdW-DF2's at 100 °C", "outcome": "self-limited growth", "its last cycle's balance for each Ni atom, to two figures, without traces but with side reactions, which an endless supply of gas can make huge": "Ni(EtCp)2(g) + 1.1 SiH4(g) → 0.05 NiSi2(s) + 0.95 NiSi(s) + EtCpH(g) + 0.98 cyclo[C(CHCH3)CHCHCHCH](g) + 2.1 H2(g)", "route": "One closed route along that cycle's net flows, for one unit of NiSi. Others run beside it, so its net reaction needn't be the balance.", "net": {"reaction": "Ni(EtCp)2(g) + SiH4(g) → NiSi(s) + EtCpH(g) + cyclo[C(CHCH3)CHCHCHCH](g) + 2 H2(g)", "electronic energy, and free energy at 200, 300 and 400 °C with each gas at 1 bar, in eV": {"rev-vdW-DF2": [-0.95, -2.3, -2.55, -2.81], "r²SCAN+rVV10": [-0.4, -1.76, -2.01, -2.27], "optB88-vdW": [-0.79, -2.15, -2.4, -2.65], "RPBE": [-0.96, -2.32, -2.57, -2.83]}, "by_other_methods": {"about": "Enthalpy at 298 K, partly from measurement. The gases and the solid's free atoms are in each method, in Gaussians, with rev-vdW-DF2's vibrations. The atoms condense by their elements' measured enthalpies of sublimation (CRC Handbook, 2000), and a compound forms from its elements in rev-vdW-DF2. It has no spin–orbit coupling, whose lowering of a heavy atom would put deposition further downhill. No rate or simulation uses it. Against the tabulated enthalpies of 12 reductions of gaseous halides and oxides by H₂, the mean absolute error was 0.46 eV (20% of the mean size) in ωB97M-V, 0.55 (23%) in ωB97M(2) and 0.35 (15%) in CCSD(T). So ωB97M-V missed our pass mark (0.5 eV and 15%). On the 26 reactions by which the slabs' methods were checked, the mean absolute error was 0.72 eV (21% of the mean size) in ωB97M-V, 0.85 (25%) in ωB97M(2) and 0.32 (9.4%) in CCSD(T). On the 3 that burn ligands, the mean absolute error was 1.68 eV (2.7% of the mean size) in ωB97M-V, 1.68 (2.7%) in ωB97M(2) and 0.32 (2.1%) in CCSD(T) (on the 1 that gave a value). No scored case had Rh or Ir. The double hybrid ωB97M(2) can break down on Ni and Co complexes: it gives 4.0 eV for Ni(CO)4 → Ni + 4 CO, over twice CCSD(T)'s 1.9. No scored case had Co.", "enthalpy_at_25_°C_eV": {"ωB97M(2)": 0.14}}}, "doses": [{"dose": "Ni(EtCp)2", "sum": "Ni(EtCp)2(g) + Si* → NiSi(s) + EtCpH(g) + cyclo[C(CHCH3)CHCHCHCH](g)", "steps": [{"step": "Ni(EtCp)2(g) → Ni(EtCp)2*", "rev-vdW-DF2": [-2.15, 0.0, 3.7, 3.7, 3.6], "r²SCAN+rVV10": [-2.03, 0.0, 3.7, 3.7, 3.6], "optB88-vdW": [-2.21, 0.0, 3.7, 3.7, 3.6], "RPBE": [-0.59, 0.0, 1.8, 0.9, 0.3]}, {"step": "Ni(EtCp)2* → Ni(EtCp)* + (EtCp)*", "note": "Its top isn't a converged saddle, but is held where a learned potential's was.", "rev-vdW-DF2": [-2.84, 4.9, 6.2, 7.1], "r²SCAN+rVV10": [-3.13, 0.49, 7.8, 8.5, 9.1], "optB88-vdW": [-2.74, 4.8, 6.1, 7.0], "RPBE": [-2.06, 1.32, -1.0, 1.3, 2.9], "log10_prefactor": 12.9}, {"step": "Ni(EtCp)* → Ni(cyclo[C(CHCH3)CHCHCHCH])* + H*", "rev-vdW-DF2": [-0.65, 0.71, 6.5, 7.6, 8.4], "r²SCAN+rVV10": [-0.82, 0.72, 6.5, 7.6, 8.4], "optB88-vdW": [-0.63, 0.7, 6.6, 7.7, 8.5], "RPBE": [-0.5, 0.73, 6.4, 7.5, 8.3], "bonds_at_the_saddle": "C–H 1.80 Å", "log10_prefactor": 13.9}, {"step": "Ni(cyclo[C(CHCH3)CHCHCHCH])* → Ni* + cyclo[C(CHCH3)CHCHCHCH]*", "rev-vdW-DF2": [0.47, 1.0, 1.8, 3.7, 5.0], "r²SCAN+rVV10": [0.54, 1.02, 1.7, 3.5, 4.9], "optB88-vdW": [0.46, 0.99, 2.0, 3.8, 5.1], "RPBE": [0.53, 1.18, 0.0, 2.1, 3.7], "bonds_at_the_saddle": "Ni–C 2.14 Å", "log10_prefactor": 12.5}, {"step": "(EtCp)* + H* → EtCpH*", "rev-vdW-DF2": [0.48, 1.15, 1.4, 3.4, 4.8], "r²SCAN+rVV10": [0.61, 1.29, -0.2, 2.1, 3.7], "optB88-vdW": [1.2, 0.8, 2.9, 4.5], "RPBE": [0.47, 1.1, 1.9, 3.8, 5.2], "bonds_at_the_saddle": "C–H 1.52 Å", "log10_prefactor": 13.5}, {"step": "EtCpH* → EtCpH(g)", "rev-vdW-DF2": [2.06, 2.06, -1.8, 1.9, 4.4], "r²SCAN+rVV10": [2.35, 2.35, -4.9, -0.7, 2.3], "optB88-vdW": [2.02, 2.02, -1.4, 2.2, 4.8], "RPBE": [0.58, 0.58, 13.0, 13.1, 13.1], "log10_prefactor": 20.0}, {"step": "cyclo[C(CHCH3)CHCHCHCH]* → cyclo[C(CHCH3)CHCHCHCH](g)", "rev-vdW-DF2": [2.38, 2.38, -5.8, -1.5, 1.5], "r²SCAN+rVV10": [2.71, 2.71, -9.3, -4.4, -1.0], "optB88-vdW": [2.36, 2.36, -5.5, -1.3, 1.7], "RPBE": [0.95, 0.95, 9.5, 11.1, 12.2], "log10_prefactor": 19.5}, {"step": "Ni* → Ni(s)", "reaction_energy_eV": {"optB88-vdW": 0.49, "RPBE": 0.59}}, {"step": "1/2 Ni(s) + Si* → 1/2 NiSi2(s)", "times": "2", "reaction_energy_eV": {"rev-vdW-DF2": -0.02, "r²SCAN+rVV10": 0.07, "optB88-vdW": -0.04, "RPBE": 0.0}}, {"step": "NiSi2(s) → NiSi(s) + Si*", "reaction_energy_eV": {"rev-vdW-DF2": -0.47, "r²SCAN+rVV10": -0.5, "optB88-vdW": -0.44, "RPBE": -0.46}}]}, {"dose": "SiH4", "sum": "SiH4(g) → 2 H2(g) + Si*", "steps": [{"step": "SiH4(g) → SiH4*", "rev-vdW-DF2": [-0.27, 0.0, 5.2, 5.1, 5.1], "r²SCAN+rVV10": [-0.28, 0.0, 5.2, 5.1, 5.1], "optB88-vdW": [-0.31, 0.0, 5.2, 5.1, 5.1], "RPBE": [0.13, 0.13, 2.6, 3.0, 3.4]}, {"step": "SiH4* → SiH3* + H*", "rev-vdW-DF2": [-1.21, 0.2, 9.3, 9.7, 9.9], "r²SCAN+rVV10": [-1.43, 0.15, 9.8, 10.1, 10.3], "optB88-vdW": [-1.19, 0.25, 8.8, 9.2, 9.5], "RPBE": [-1.19, 0.25, 8.8, 9.2, 9.5], "bonds_at_the_saddle": "Si–H 1.55 Å", "log10_prefactor": 11.4}, {"step": "SiH3* → SiH2* + H*", "rev-vdW-DF2": [-0.44, 0.41, 8.4, 9.1, 9.5], "r²SCAN+rVV10": [-0.56, 0.31, 9.4, 9.9, 10.3], "optB88-vdW": [-0.39, 0.54, 7.0, 7.9, 8.6], "RPBE": [-0.4, 0.5, 7.4, 8.2, 8.8], "bonds_at_the_saddle": "Si–H 2.18 Å", "log10_prefactor": 12.6}, {"step": "SiH2* → SiH* + H*", "rev-vdW-DF2": [-0.92, 0.3, 9.6, 10.0, 10.4], "r²SCAN+rVV10": [-1.16, 0.25, 10.1, 10.5, 10.8], "optB88-vdW": [-0.81, 0.41, 8.3, 9.0, 9.5], "RPBE": [-0.87, 0.34, 9.1, 9.6, 10.0], "bonds_at_the_saddle": "Si–H 1.81 Å", "log10_prefactor": 12.7}, {"step": "SiH* → Si* + H*", "rev-vdW-DF2": [-0.28, 0.56, 7.5, 8.5, 9.2], "r²SCAN+rVV10": [-0.32, 0.56, 7.5, 8.5, 9.2], "optB88-vdW": [-0.27, 0.62, 6.9, 8.0, 8.8], "RPBE": [-0.26, 0.6, 7.1, 8.2, 8.9], "bonds_at_the_saddle": "Si–H 2.02 Å", "log10_prefactor": 13.5}, {"step": "2 H* → H2*", "times": "2", "rev-vdW-DF2": [1.15, 1.33, -0.4, 2.0, 3.7], "r²SCAN+rVV10": [1.43, 1.52, -2.3, 0.4, 2.3], "optB88-vdW": [1.15, 1.39, -1.0, 1.5, 3.2], "RPBE": [1.08, 1.35, -0.6, 1.8, 3.5], "bonds_at_the_saddle": "H–H 0.88 Å", "log10_prefactor": 13.7}, {"step": "H2* → H2(g)", "times": "2", "rev-vdW-DF2": [0.07, 0.07, 10.9, 10.9, 10.8], "r²SCAN+rVV10": [0.06, 0.06, 11.0, 11.0, 10.9], "optB88-vdW": [0.08, 0.08, 10.7, 10.7, 10.7], "RPBE": [-0.02, 0.0, 11.8, 11.6, 11.4], "log10_prefactor": 11.5}]}]}, "competing_reactions": {"fastest_steps_of_each_reactant_and_ligand": {"Ni(EtCp)2*": [{"step": "Ni(EtCp)2* → Ni(cyclo[C(CHCH3)CHCHCHCH])(EtCp)* + H*", "rev-vdW-DF2": [-1.63, 0.95, 4.9, 6.5, 7.6], "r²SCAN+rVV10": [-1.93, 1.0, 4.3, 6.0, 7.2], "optB88-vdW": [-1.55, 0.94, 4.9, 6.5, 7.6], "RPBE": [-0.31, 0.81, 6.3, 7.6, 8.5], "bonds_at_the_saddle": "C–H 1.68 Å", "log10_prefactor": 14.8}, {"step": "Ni(EtCp)2* → Ni(EtCp)* + (EtCp)*", "values": "as above"}, {"step": "Ni(EtCp)2* → Ni(EtCp)2(g)", "rev-vdW-DF2": [2.15, 2.15, -1.7, 2.1, 4.8], "r²SCAN+rVV10": [2.03, 2.03, -0.4, 3.2, 5.7], "optB88-vdW": [2.21, 2.21, -2.4, 1.6, 4.3], "RPBE": [0.59, 0.59, 13.0, 13.1, 13.1], "log10_prefactor": 21.0}], "SiH4*": [{"step": "SiH4* → SiH4(g)", "rev-vdW-DF2": [0.27, 0.27, 11.3, 11.6, 11.8], "r²SCAN+rVV10": [0.28, 0.28, 11.2, 11.5, 11.7], "optB88-vdW": [0.31, 0.31, 10.9, 11.3, 11.5], "RPBE": [-0.13, 0.0, 13.0, 13.1, 13.1], "log10_prefactor": 14.0}, {"step": "SiH4* → SiH3* + H*", "values": "as above"}], "(EtCp)*": [{"step": "(EtCp)* → cyclo[C(CHCH3)CHCHCHCH]* + H*", "rev-vdW-DF2": [0.12, 1.3, 1.0, 3.1, 4.7], "r²SCAN+rVV10": [0.09, 1.44, -0.4, 1.9, 3.6], "optB88-vdW": [0.08, 1.36, 0.4, 2.7, 4.2], "RPBE": [0.12, 1.44, -0.4, 2.0, 3.7], "bonds_at_the_saddle": "C–H 2.04 Å", "log10_prefactor": 14.6}]}, "the_precursor_alone": {"about": "One dose and purge of the precursor on the clean face at 400 °C, in rev-vdW-DF2's simulation.", "gases_given_off_less_taken_up_per_nm2": {"cyclo[C(CHCH3)CHCHCHCH](g)": 47, "H2(g)": 24, "Ni(EtCp)2(g)": -24, "EtCpH(g)": 0.0059}, "left_on_each_nm2": {"Ni*": 7.6, "Ni(cyclo[C(CHCH3)CHCHCHCH])*": 2.3}, "one_of_its_routes": "Ni(EtCp)2(g) → Ni* + 2 cyclo[C(CHCH3)CHCHCHCH](g) + H2(g)", "steps": [{"step": "Ni(EtCp)2(g) → Ni(EtCp)2*", "values": "as above"}, {"step": "Ni(EtCp)2* → Ni(cyclo[C(CHCH3)CHCHCHCH])(EtCp)* + H*", "values": "as above"}, {"step": "Ni(cyclo[C(CHCH3)CHCHCHCH])(EtCp)* → Ni(EtCp)* + cyclo[C(CHCH3)CHCHCHCH]*", "rev-vdW-DF2": [-1.09, 8.9, 9.8, 10.5], "r²SCAN+rVV10": [-1.11, 0.67, 7.1, 8.4, 9.3], "optB88-vdW": [-1.11, 0.32, 10.8, 11.5, 11.9], "RPBE": [-1.63, 0.0, 13.0, 13.1, 13.1], "bonds_at_the_saddle": "Ni–C 2.87 Å", "log10_prefactor": 14.3}, {"step": "Ni(EtCp)* → Ni(cyclo[C(CHCH3)CHCHCHCH])* + H*", "values": "as above"}, {"step": "Ni(cyclo[C(CHCH3)CHCHCHCH])* → Ni* + cyclo[C(CHCH3)CHCHCHCH]*", "values": "as above"}, {"step": "cyclo[C(CHCH3)CHCHCHCH]* → cyclo[C(CHCH3)CHCHCHCH](g)", "times": "2", "values": "as above"}, {"step": "2 H* → H2*", "values": "as above"}, {"step": "H2* → H2(g)", "values": "as above"}]}, "by_thermodynamics": {"about": "Each reactant's most favourable overall reaction by itself or with the film, whatever its rate, among the calculated solids and this network's gases, by rev-vdW-DF2's free energy at 300 °C.", "Ni(EtCp)2": {"reaction": "29 NiSi(s) + Ni(EtCp)2(g) → 15 Ni2Si(s) + 14 SiC(s) + 9 H2(g)", "electronic energy, and free energy at 200, 300 and 400 °C with each gas at 1 bar, in eV": {"rev-vdW-DF2": [-4.05, -9.72, -10.52, -11.3], "r²SCAN+rVV10": [-5.34, -11.01, -11.81, -12.59], "optB88-vdW": [-5.09, -10.76, -11.56, -12.34], "RPBE": [-0.19, -5.87, -6.67, -7.44]}, "agreement": "The functionals agree on the sign at 300 °C, where they differ by up to 5.14 eV, or 51% of its mean size."}, "SiH4": {"reaction": "NiSi(s) + SiH4(g) → NiSi2(s) + 2 H2(g)", "electronic energy, and free energy at 200, 300 and 400 °C with each gas at 1 bar, in eV": {"rev-vdW-DF2": [-0.23, -0.75, -0.85, -0.95], "r²SCAN+rVV10": [-0.29, -0.81, -0.91, -1.01], "optB88-vdW": [-0.08, -0.61, -0.7, -0.8], "RPBE": [-0.02, -0.54, -0.64, -0.74]}, "agreement": "The functionals agree on the sign at 300 °C, where they differ by up to 0.27 eV, or 35% of its mean size."}}, "decomposition_in_the_gas": {"method": "Single points in Gaussian bases in our DFT code, on PBE0-D3(BJ) structures, for the single steps that a search with the learned potential OrbMol-v2 found likeliest. Saddles have transition-state theory's rates, and bonds that break without one a ceiling, from rejoining at every collision. The rates are for 10 Pa of the vapour in 100 Pa of N2, and are forward ones alone, so less is lost where the products rejoin. Surfaces, chains and routes of several steps aren't counted, and can be far faster. Against 5 measured rates of silanes' and aluminium alkyls' eliminations at high pressure, the rates were off by a mean factor of 18.1 in ωB97M-V, 19.8 in PBE0-D3(BJ) and 86.0 in r²SCAN-D4. As free-energy barriers, in ωB97M-V, 8 differences between them of over 0.2 eV (0.68 on average) were 29% off, and 100% had the right sign. So ωB97M-V missed our pass mark (tenfold, with differences under 50% off and 85% right in sign). No transition metal's rate was checked, nor the slowing at low pressure. These rates aren't in the simulation.", "Ni(EtCp)2": {"fastest_at_400_°C": "Ni(EtCp)2 → NiH(EtCp) + cyclo[C(CHCH3)CHCHCHCH]", "log10 of a ceiling on the calculated channels' forward rate per second at 200, 300 and 400 °C": {"ωB97M-V": [-12.8, -8.1, -4.6], "PBE0-D3(BJ)": [-11.4, -7.0, -3.7], "r²SCAN-D4": [-8.5, -4.0, -0.8], "ωB97M(2)": [-11.2, -6.0, -2.4]}}, "SiH4": {"fastest_at_400_°C": "SiH4 → SiH2 + H2", "doubts": ["This molecule is one of the check's. At 837 °C and high pressure, ωB97M-V's rate for single molecules is 7.4 times too slow."], "log10 of the calculated channels' forward rate per second at 200, 300 and 400 °C": {"ωB97M-V": [-13.9, -9.4, -6.3], "PBE0-D3(BJ)": [-14.8, -10.2, -6.9], "r²SCAN-D4": [-15.2, -10.5, -7.2], "ωB97M(2)": [-14.9, -10.2, -7.0], "CCSD(T)": [-14.4, -9.8, -6.7]}}}}, "simulated_growth": {"about": "Simulated every 25 °C. Growth is the metal's atoms a nm² in the last cycle, and counts from 0.15. It's unlimited, as in chemical vapour deposition, if it's over 30 or if a dose of the precursor by itself still deposits over a quarter as much after 200 to 1,900 s of it, on the shared steps, which lack any traps or routes that this cycle's add. That deposit may then still be changing, by tenfold or more. What one reactant deposits otherwise is named at about that share, and etching is a net loss of the metal. Such rates assume an endless supply of gas. Self-limited growth needn't be saturated, since the cycle may clear the residues that stop a reactant by itself. A window is where growth is self-limited, the metal's share of the deposit is within 9 at.% of the film's, the precursor doesn't go on depositing with its residues, and no foreign solid is named. One is named only if it's favoured at the end of every dose (in unlimited growth, of the precursor's), among the elements and the incomplete set of compounds, nearly all binary, that were calculated. The face also has to hold over one atom a nm² of each of its foreign elements, even if only in whole ligands, so a solid may be favoured within a window too. Of several, the one that gains most for each of its atoms is named, though another may be more stable. Where the cycles swing, and no solid passes that test in all of them, one that passes it in over half of them is named. Wherever growth passed those tests as self-limited, up to five cycles were also run with the precursor's dose 100 times as long, and likewise with that of any co-reactant with Al or Zn. The precursor's part of a deposit is its metal, and that co-reactant's is all the rest. Unless that part was then under 4.5 atoms a nm², or under 7.5 times the usual growth, whole runs followed with the dose 10 and 100 times as long, and one that swings gives its mean. A rise from one length to the next is steep if each usual dose's length adds over 0.15 atoms a nm², and over a quarter of the usual growth. Growth doesn't count as self-limited where that part passes 45 atoms a nm² (80 for the precursor on a metal, with a co-reactant of Si or B, or with one of Al or Zn where the precursor alone deposits under 0.15) with or after a steep rise, even if it then levels off. Where the hundredfold dose gave under 45, but over 13.5 and over 22.5 times the usual growth, a dose 1,000 times as long was run too, which counts only if its own rise is steep. All those runs start from the clean face, which a longer dose can poison sooner, so a rise can be missed. The amounts are given up to 400 °C, and not for the further runs. All four functionals put every checked deposition from a halide, a carbonyl or RuO4 too far uphill, by about half of its enthalpy's mean size, so a lack of growth, or etching, may be false even where they agree.", "doubt": "At 175 °C in optB88-vdW the deposit's ratio of Si to Ni is over an eighth off 1, so some or all of it is another silicide or the metal, though it counts as NiSi. Any metal from the precursor by itself grows at this compound face's rates, though it would soon cover the face, so such growth may be false. The precursor's carbon has no sink in the model's main runs, so any that stays shuts the face, and limits the growth by assumption. A lack of deposition by the precursor alone, or a window's upper end, is therefore no sign that it's stable. In the other limit, if its carbon can also become graphite with no barrier, which may be too easy, the precursor alone first goes on depositing at 325 °C in rev-vdW-DF2. Only bare C atoms and chains become graphite, so any other fragments can jam the face, and delay that by over 100 K. At 275 °C in optB88-vdW the cycles don't settle, but swing, and their mean is given. Such swings need the model's uniform layer, and may not be real. In rev-vdW-DF2 at 175 to 225 °C a dose converts or removes nearly all of the main solid in the one layer within reach, so with a deeper reach it might go on.", "rev-vdW-DF2": {"°C": [100, 150, 200, 250, 300, 350, 400], "Ni in a cycle": [0.32, 1.7, 8.0, 2.7, 2.6, 3.8, 10], "Si in a cycle": [0.34, 2.5, 16, 5.3, 5.3, 7.7, 21], "Ni from the precursor alone, with no sink for its carbon": [0.018, 0.018, 0.013, 0, 0.075, 0.55, 3.0], "Ni from the precursor alone, if its residues can form solids, and its carbon graphite, with no barrier": [0.018, 0.018, 0.013, 0, 0.075, 0.55, 3.0], "atoms a nm² in a cycle with longer doses of Ni(EtCp)2": {"125 °C": {"times as long": [1, 10, 100], "Ni": [0.44, 1.6, 5.0], "Si": [0.82, 1.7, 5.1]}, "150 °C": {"times as long": [1, 10, 100], "Ni": [1.7, 4.0, 14], "Si": [2.5, 4.5, 14]}, "250 °C, where a longer dose's amounts are still changing": {"times as long": [1, 10, 100], "Ni": [2.7, 18, 42], "Si": [5.3, 36, 84]}, "275 °C, where a longer dose's amounts are still changing": {"times as long": [1, 10, 100], "Ni": [3.8, 7.4, 16], "Si": [7.6, 15, 32]}, "300 °C, where a longer dose's amounts are still changing": {"times as long": [1, 10, 100], "Ni": [2.6, 4.1, 15], "Si": [5.3, 8.1, 30]}, "325 °C, where a longer dose's amounts are still changing": {"times as long": [1, 10, 100], "Ni": [2.1, 6.1, 45], "Si": [4.2, 12, 89]}, "350 °C": {"times as long": [1, 10, 100], "Ni": [3.8, 14, 53], "Si": [7.7, 29, 100]}, "375 °C": {"times as long": [1, 10, 100], "Ni": [6.5, 30, 65], "Si": [13, 60, 130]}}, "still_changing_in_the_last_cycle": "250 to 350 and 425 °C", "C left in broken ligands by its first dose": [15, 16, 17, 17, 17, 17, 16], "at_50_°C_where_the_cycles_give_no_growth": {"left_on_each_nm2": {"H*": 2.9, "Ni(cyclo[C(CHCH3)CHCHCHCH])*": 1.6, "Si*": 1.1, "cyclo[C(CH2CH3)(Si)CHCHCHCH]*": 1.0}, "most_limiting_step": "None was confirmed. Making Ni(cyclo[C(CHCH3)CHCHCHCH])* → Ni* + cyclo[C(CHCH3)CHCHCHCH]* ten times faster both ways raises the growth a few cycles later from 0.029 to 0.046, the most of 10 tried that pile up no residue, but that gain fades. Over the last 20 of 200 more cycles the mean growth is 0.04 with that haste, and 0.029 without. No other step was followed so long."}}, "r²SCAN+rVV10": {"outcomes": {"50 to 100 °C": "no growth of NiSi", "125 to 150 °C": "self-limited growth, off the film's composition", "175 to 200 °C": "self-limited growth, off the film's composition, with solid SiC favoured", "225 to 475 °C": "no growth of NiSi, with solid SiC favoured", "500 to 650 °C": "no growth of NiSi, with solid SiC favoured; the precursor by itself deposits more if its residues can form Ni3C (which is unstable to its elements at 300 °C, and so stands for an impure film)"}, "°C": [100, 150, 200, 250, 300, 350, 400], "Ni in a cycle": [0.043, 0.28, 0.82, 0.042, 0.049, 0.014, 0], "Si in a cycle": [0.089, 0.57, 1.6, 0.084, 0.098, 0.029, 0], "Ni from the precursor alone, with no sink for its carbon": [0, 0.013, 0.01, 0.0056, 0.027, 0.026, 0.13], "Ni from the precursor alone, if its residues can form solids, and its carbon graphite, with no barrier": [0, 0.013, 0.01, 0.0056, 0.027, 0.026, 0.13], "atoms a nm² in a cycle with longer doses of Ni(EtCp)2": {"200 °C": {"times as long": [1, 10, 100], "Ni": [0.82, 3.6, 8.7], "Si": [1.6, 6.5, 11]}}, "still_changing_in_the_last_cycle": "100, 225 to 350, 475 to 500 and 625 to 650 °C", "earlier_cycles_that_did_grow_where_the_last_doesn't,_if_ten_or_more": {"225 °C": 66, "250 °C": 10, "275 °C": 23, "300 °C": 27, "325 °C": 16, "350 °C": 11}, "C left in broken ligands by its first dose": [17, 14, 16, 17, 17, 17, 17], "at_100_°C_where_the_cycles_give_no_growth": {"left_on_each_nm2": {"H*": 3.2, "Ni(cyclo[C(CHCH3)CHCHCHCH])*": 1.9, "SiH*": 1.1, "Si*": 1.0}, "most_limiting_step": "SiH4* → SiH3* + H*, in the dose and purge of SiH4. Its barrier on the bare face is 0.15 eV. Made ten times faster both ways, it raises the growth a few cycles later from 0.043 to 0.15, the most of 7 tried that pile up no residue. Over the last 20 of 200 more cycles the mean growth is 0.097 with that haste, and 0.042 without."}}, "optB88-vdW": {"outcomes": {"50 to 75 °C": "no growth of NiSi", "100 to 175 °C": "self-limited growth", "200 °C": "self-limited growth, with solid SiC favoured", "225 to 250 °C": "self-limited growth, off the film's composition, with solid SiC favoured; a dose converts or removes nearly all of the main solid within reach, so the amounts may depend on that assumed depth", "275 to 575 °C": "unlimited growth, off the film's composition, with solid C favoured; a dose converts or removes nearly all of the main solid within reach, so the amounts may depend on that assumed depth", "600 to 650 °C": "unlimited growth, off the film's composition, with solid C favoured"}, "°C": [100, 150, 200, 250, 300, 350, 400], "Ni in a cycle": [0.33, 1.7, 7.2, 23, 46, 57, 71], "Si in a cycle": [0.33, 1.8, 9.3, 40, 93, 110, 140], "Ni from the precursor alone, with no sink for its carbon": [0.023, 0.0077, 0, 0.028, 0.24, 1.7, 8.6], "Ni from the precursor alone, if its residues can form solids, and its carbon graphite, with no barrier": [0.023, 0.0077, 0, 0.028, 0.24, 1.7, 8.6], "atoms a nm² in a cycle with longer doses of Ni(EtCp)2": {"125 °C": {"times as long": [1, 10, 100], "Ni": [0.68, 2.0, 8.6], "Si": [0.69, 2.0, 8.6]}, "150 °C": {"times as long": [1, 10, 100], "Ni": [1.7, 5.2, 17], "Si": [1.8, 5.3, 17]}}, "where_the_layer_swings_from_cycle_to_cycle_so_that_the_last_ones'_mean_is_given": "275 °C", "C left in broken ligands by its first dose": [16, 14, 17, 17, 17, 17, 16], "at_75_°C_where_the_cycles_give_no_growth": {"left_on_each_nm2": {"H*": 3.3, "Ni(cyclo[C(CHCH3)CHCHCHCH])*": 1.4, "SiH*": 1.4, "Si*": 1.2}, "most_limiting_step": "Ni(EtCp)2* → Ni(EtCp)* + (EtCp)*, in the dose and purge of Ni(EtCp)2. Its barrier on the bare face is 0.78 eV. Made ten times faster both ways, it raises the growth a few cycles later from 0.13 to 0.21, the most of 14 tried that pile up no residue. Over the last 20 of 200 more cycles the mean growth is 0.21 with that haste, and 0.13 without."}}, "RPBE": {"outcomes": {"50 to 650 °C": "no growth of NiSi"}, "°C": [100, 150, 200, 250, 300, 350, 400], "Ni in a cycle": [0, 0, 0.0094, 0, 0, 0, 0], "Si in a cycle": [0, 0.0063, 0.011, 0.012, 0.044, 0, 0], "Ni from the precursor alone, with no sink for its carbon": [0, 0, 0, 0, 0, 0, 0], "Ni from the precursor alone, if its residues can form solids, and its carbon graphite, with no barrier": [0, 0, 0, 0, 0, 0, 0], "still_changing_in_the_last_cycle": "200 to 225 and 325 °C", "C left in broken ligands by its first dose": [0, 0, 0, 0, 0, 0, 0], "at_400_°C_where_the_cycles_give_no_growth": {"left_on_each_nm2": {"Si*": 13}, "most_limiting_step": "Ni(EtCp)2* → Ni(cyclo[C(CHCH3)CHCHCHCH])(EtCp)* + H*, in the dose and purge of Ni(EtCp)2. Its barrier on the bare face is 0.81 eV. Made ten times faster both ways, it raises the growth a few cycles later from 0.0015 to 0.015, the most of 10 tried that pile up no residue. Over the last 20 of 200 more cycles the mean growth is 0.015 with that haste, and 0.0015 without."}}, "rev-vdW-DF2, if every adsorbate crowds every other": {"50 to 150 °C": "no growth of NiSi", "175 °C": "self-limited growth, off the film's composition", "200 °C": "self-limited growth", "225 °C": "self-limited growth, with solid SiC favoured", "250 to 375 °C": "self-limited growth; a dose converts or removes nearly all of the main solid within reach, so the amounts may depend on that assumed depth", "400 to 650 °C": "no growth of NiSi"}}, "one_simulated_cycle": {"about": "Cycle 100 of rev-vdW-DF2's simulation at 100 °C, on each nm². Only the largest amounts are given.", "doses": [{"dose": "Ni(EtCp)2", "gases_given_off_less_taken_up": {"Ni(EtCp)2(g)": -0.32, "cyclo[C(CHCH3)CHCHCHCH](g)": 0.26, "EtCpH(g)": 0.2, "H2(g)": 0.11}, "left_after_its_purge": {"H*": 2.6, "Si*": 2.4, "(EtCp)*": 2.2, "Ni(cyclo[C(CHCH3)CHCHCHCH])*": 0.2, "cyclo[C(CH2CH3)(Si)CHCHCHCH]*": 0.2, "cyclo[C(CHCH3)CHCHCHCH]*": 0.17}, "change_in_solids": {"NiSi(s)": 0.35, "NiSi2(s)": -0.17}}, {"dose": "SiH4", "gases_given_off_less_taken_up": {"H2(g)": 0.56, "SiH4(g)": -0.34, "EtCpH(g)": 0.13, "cyclo[C(CHCH3)CHCHCHCH](g)": 0.056}, "left_after_its_purge": {"H*": 2.7, "Si*": 2.6, "(EtCp)*": 2.4, "cyclo[C(CHCH3)CHCHCHCH]*": 0.17, "Ni(cyclo[C(CHCH3)CHCHCHCH])*": 0.059}, "change_in_solids": {"NiSi2(s)": 0.19, "NiSi(s)": -0.044}}]}, "simulated_window_up_to_400_°C": {"rev-vdW-DF2": "75 to 100 °C", "r²SCAN+rVV10": "none", "optB88-vdW": "100 to 175 °C", "RPBE": "none", "agreement": "The functionals disagree on whether there is one.", "rev-vdW-DF2, if every adsorbate crowds every other": "200 and 250 to 375 °C", "what the precursor's own deposition leaves of each window if its carbon can also become graphite with no barrier": {"rev-vdW-DF2": "75 to 100 °C", "optB88-vdW": "100 to 175 °C"}, "self-limited growth, without the window's other conditions": {"rev-vdW-DF2": "75 to 325 °C", "r²SCAN+rVV10": "125 to 200 °C", "optB88-vdW": "100 to 250 °C", "RPBE": "none"}}}